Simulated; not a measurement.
{"formula": "C12H8FeMoN2O4", "space_group": "P2_1/m", "property": "phonon spectrum", "method": {"name": "harmonic phonons by finite displacements in r²SCAN+rVV10", "program": "The DFT code for the forces and phonopy 4.13 for the interpolation, with our own scripts for the force constants and sums", "known_error": "In our tests of r²SCAN on magnetic insulators, mostly with a U, the highest optical frequency at Γ, without any longitudinal shift, was typically 1% from the measured one and at worst 35% (17 crystals), and the entropy, which lacks the spins' part, up to 22% too low (4)."}, "notes": ["The force constants are from frozen waves at 8 distinct wavevectors, on a superlattice that is at least 12 Å across.", "The LO–TO splitting is from Born charges and ε∞ found by perturbation theory with PBEsol+U, on the crystal as relaxed in PBEsol+U, with a U of 3.5 eV on Fe and 4.38 eV on Mo, so the longitudinal modes and the highest frequency are less sure than the rest.", "The sums over the modes are given whether or not the crystal survives to each temperature, and leave out anharmonicity, thermal expansion and the spins' part.", "An instability between the calculated wavevectors could be missed, as could a weak one to a uniform strain.", "The Debye temperature is that of a Debye spectrum with the same mean frequency, and can lie far from the usual one, which rests on the sound waves.", "Wavevectors q are in the reciprocal axes of the conventional cell.", "The remaining notes are on the crystal's structure and ground state.", "Without a U, the gap in r²SCAN+rVV10 of a compound with moments on an open d shell can be several times too narrow.", "r²SCAN+rVV10 can choose the wrong magnetic order, or give one to a crystal that really has none."], "caution": "Some of these results are doubtful; see the notes after them.", "values": {"has_imaginary_modes": null, "highest_frequency_cm-1": 3188, "optical_frequencies_at_gamma_cm-1": [43, 44, 49, 62, 67, 69, 69, 75, 87, 96, 98, 98, 123, 123, 133, 134, 136, 147, 157, 157, 176, 177, 186, 194, 195, 234, 237, 243, 248, 249, 256, 266, 266, 266, 275, 289, 291, 293, 298, 302, 303, 310, 319, 339, 341, 345, 360, 411, 415, 438, 439, 440, 450, 490, 490, 503, 507, 517, 517, 553, 558, 565, 566, 618, 618, 643, 645, 726, 727, 735, 736, 738, 741, 762, 771, 791, 792, 795, 799, 799, 834, 835, 842, 854, 859, 860, 869, 882, 884, 914, 918, 942, 944, 950, 951, 956, 957, 980, 983, 989, 991, 1003, 1005, 1051, 1053, 1077, 1079, 1111, 1111, 1115, 1117, 1159, 1160, 1167, 1167, 1221, 1223, 1242, 1244, 1250, 1251, 1278, 1278, 1340, 1345, 1362, 1363, 1366, 1372, 1435, 1435, 1449, 1449, 1449, 1450, 1467, 1470, 1517, 1517, 1522, 1527, 1585, 1586, 1591, 1592, 1614, 1616, 1646, 1647, 3154, 3155, 3155, 3155, 3160, 3160, 3166, 3166, 3175, 3175, 3186, 3186, 3186, 3186, 3188, 3188], "frequencies_at_zone_boundary_cm-1": {"q = (0, 0, 1/2)": [15, 33, 35, 39, 47, 61, 64, 67, 70, 71, 81, 88, 92, 100, 108, 110, 115, 130, 137, 144, 152, 159, 161, 166, 172, 177, 182, 203, 234, 238, 242, 248, 255, 256, 266, 267, 268, 283, 283, 292, 293, 300, 301, 307, 310, 319, 339, 341, 346, 360, 409, 416, 435, 436, 442, 451, 490, 491, 505, 505, 517, 517, 553, 557, 565, 566, 616, 619, 642, 642, 726, 727, 735, 736, 741, 742, 760, 763, 787, 788, 792, 810, 814, 835, 835, 840, 851, 855, 871, 879, 886, 886, 916, 916, 941, 943, 951, 953, 957, 958, 980, 983, 990, 992, 1002, 1004, 1051, 1052, 1079, 1081, 1110, 1110, 1115, 1117, 1151, 1151, 1171, 1172, 1224, 1224, 1242, 1242, 1249, 1250, 1278, 1279, 1341, 1344, 1363, 1364, 1366, 1372, 1435, 1436, 1448, 1449, 1449, 1450, 1467, 1469, 1517, 1517, 1522, 1529, 1585, 1586, 1591, 1591, 1614, 1616, 1646, 1647, 3154, 3155, 3155, 3155, 3160, 3160, 3166, 3166, 3175, 3175, 3186, 3186, 3186, 3186, 3188, 3188], "q = (1/2, 0, 0)": [21, 32, 38, 45, 52, 54, 57, 60, 65, 73, 75, 89, 96, 101, 106, 117, 129, 132, 134, 137, 143, 153, 156, 172, 176, 187, 192, 198, 234, 236, 237, 247, 252, 253, 262, 264, 267, 282, 286, 291, 292, 300, 303, 306, 311, 320, 339, 341, 347, 359, 412, 416, 439, 439, 440, 448, 491, 492, 506, 507, 518, 518, 553, 558, 565, 565, 617, 617, 644, 645, 727, 727, 735, 736, 739, 740, 769, 771, 788, 790, 790, 800, 801, 834, 835, 852, 852, 856, 868, 870, 884, 884, 912, 916, 944, 944, 951, 956, 957, 957, 980, 981, 989, 991, 1003, 1006, 1050, 1053, 1077, 1080, 1111, 1113, 1116, 1118, 1158, 1160, 1167, 1170, 1220, 1222, 1244, 1247, 1250, 1251, 1276, 1276, 1342, 1344, 1362, 1363, 1366, 1372, 1435, 1435, 1447, 1447, 1450, 1450, 1469, 1471, 1516, 1516, 1524, 1525, 1587, 1587, 1591, 1592, 1614, 1616, 1647, 1647, 3154, 3155, 3155, 3155, 3160, 3160, 3166, 3166, 3175, 3175, 3186, 3186, 3186, 3186, 3188, 3188], "q = (1/2, 0, 1/2)": [26, 29, 45, 48, 51, 51, 56, 57, 68, 72, 83, 86, 87, 106, 113, 115, 117, 129, 131, 149, 157, 159, 161, 166, 173, 176, 184, 200, 234, 237, 239, 246, 252, 253, 264, 268, 273, 274, 287, 290, 292, 300, 302, 306, 311, 320, 339, 341, 347, 359, 409, 417, 436, 436, 440, 451, 491, 491, 506, 508, 518, 519, 553, 558, 564, 566, 616, 619, 641, 643, 727, 727, 735, 736, 741, 743, 763, 768, 784, 785, 791, 811, 812, 835, 836, 848, 850, 852, 862, 872, 885, 887, 913, 914, 943, 944, 953, 954, 957, 957, 980, 981, 991, 992, 1002, 1005, 1051, 1052, 1080, 1081, 1110, 1110, 1117, 1118, 1151, 1151, 1172, 1172, 1222, 1223, 1245, 1246, 1250, 1250, 1277, 1277, 1341, 1344, 1363, 1363, 1366, 1372, 1436, 1437, 1447, 1448, 1448, 1450, 1467, 1470, 1516, 1516, 1525, 1527, 1586, 1586, 1591, 1592, 1614, 1615, 1647, 1647, 3154, 3155, 3155, 3155, 3160, 3160, 3166, 3166, 3175, 3175, 3186, 3186, 3186, 3186, 3188, 3188], "q = (0, 1/2, 0)": [34, 34, 42, 42, 49, 49, 79, 79, 96, 96, 98, 98, 107, 107, 124, 124, 134, 134, 147, 147, 154, 154, 170, 170, 172, 172, 187, 187, 220, 220, 244, 244, 252, 252, 263, 263, 272, 272, 286, 286, 298, 298, 301, 301, 319, 319, 341, 341, 358, 358, 414, 414, 439, 439, 446, 446, 490, 490, 505, 505, 517, 517, 556, 556, 566, 566, 618, 618, 644, 644, 730, 730, 735, 735, 739, 739, 769, 769, 790, 790, 800, 800, 835, 835, 837, 837, 862, 862, 869, 869, 883, 883, 916, 916, 943, 943, 949, 949, 957, 957, 982, 982, 990, 990, 1004, 1004, 1052, 1052, 1078, 1078, 1111, 1111, 1116, 1116, 1160, 1160, 1167, 1167, 1221, 1221, 1243, 1243, 1250, 1250, 1278, 1278, 1342, 1342, 1362, 1362, 1368, 1368, 1435, 1435, 1449, 1449, 1450, 1450, 1468, 1468, 1517, 1517, 1523, 1523, 1586, 1586, 1591, 1591, 1615, 1615, 1646, 1646, 3155, 3155, 3155, 3155, 3160, 3160, 3166, 3166, 3175, 3175, 3186, 3186, 3186, 3186, 3188, 3188], "q = (0, 1/2, 1/2)": [41, 41, 47, 47, 66, 66, 74, 74, 94, 94, 100, 100, 106, 106, 128, 128, 131, 131, 145, 145, 152, 152, 169, 169, 172, 172, 184, 184, 219, 219, 244, 244, 253, 253, 264, 264, 274, 274, 286, 286, 296, 296, 302, 302, 318, 318, 340, 340, 358, 358, 413, 413, 436, 436, 448, 448, 491, 491, 505, 505, 517, 517, 555, 555, 566, 566, 618, 618, 642, 642, 730, 730, 735, 735, 741, 741, 763, 763, 790, 790, 806, 806, 835, 835, 839, 839, 853, 853, 876, 876, 886, 886, 916, 916, 942, 942, 949, 949, 958, 958, 982, 982, 991, 991, 1003, 1003, 1051, 1051, 1080, 1080, 1110, 1110, 1116, 1116, 1151, 1151, 1171, 1171, 1224, 1224, 1242, 1242, 1249, 1249, 1278, 1278, 1342, 1342, 1363, 1363, 1369, 1369, 1436, 1436, 1448, 1448, 1449, 1449, 1468, 1468, 1517, 1517, 1524, 1524, 1586, 1586, 1591, 1591, 1615, 1615, 1646, 1646, 3154, 3154, 3155, 3155, 3160, 3160, 3166, 3166, 3175, 3175, 3186, 3186, 3186, 3186, 3188, 3188], "q = (1/2, 1/2, 0)": [42, 42, 49, 49, 58, 58, 82, 82, 96, 96, 101, 101, 105, 105, 123, 123, 130, 130, 146, 146, 154, 154, 167, 167, 173, 173, 186, 186, 216, 216, 242, 242, 249, 249, 262, 262, 273, 273, 285, 285, 296, 296, 303, 303, 320, 320, 342, 342, 357, 357, 415, 415, 439, 439, 447, 447, 491, 491, 510, 510, 518, 518, 556, 556, 565, 565, 618, 618, 644, 644, 727, 727, 735, 735, 739, 739, 773, 773, 790, 790, 800, 800, 833, 833, 837, 837, 856, 856, 867, 867, 883, 883, 914, 914, 945, 945, 949, 949, 957, 957, 981, 981, 990, 990, 1004, 1004, 1051, 1051, 1078, 1078, 1112, 1112, 1117, 1117, 1159, 1159, 1168, 1168, 1220, 1220, 1246, 1246, 1251, 1251, 1276, 1276, 1342, 1342, 1362, 1362, 1368, 1368, 1435, 1435, 1447, 1447, 1450, 1450, 1468, 1468, 1516, 1516, 1523, 1523, 1586, 1586, 1591, 1591, 1615, 1615, 1647, 1647, 3155, 3155, 3155, 3155, 3160, 3160, 3166, 3166, 3175, 3175, 3186, 3186, 3186, 3186, 3188, 3188], "q = (1/2, 1/2, 1/2)": [45, 45, 56, 56, 63, 63, 73, 73, 92, 92, 100, 100, 106, 106, 126, 126, 131, 131, 145, 145, 157, 157, 167, 167, 173, 173, 184, 184, 217, 217, 242, 242, 250, 250, 263, 263, 274, 274, 285, 285, 294, 294, 303, 303, 320, 320, 340, 340, 359, 359, 414, 414, 436, 436, 449, 449, 491, 491, 509, 509, 519, 519, 556, 556, 565, 565, 618, 618, 642, 642, 727, 727, 735, 735, 742, 742, 766, 766, 790, 790, 807, 807, 833, 833, 839, 839, 851, 851, 869, 869, 886, 886, 913, 913, 944, 944, 950, 950, 957, 957, 981, 981, 991, 991, 1003, 1003, 1051, 1051, 1080, 1080, 1110, 1110, 1117, 1117, 1151, 1151, 1172, 1172, 1223, 1223, 1245, 1245, 1249, 1249, 1277, 1277, 1342, 1342, 1363, 1363, 1369, 1369, 1436, 1436, 1447, 1447, 1449, 1449, 1467, 1467, 1516, 1516, 1524, 1524, 1586, 1586, 1591, 1591, 1615, 1615, 1647, 1647, 3154, 3154, 3155, 3155, 3160, 3160, 3166, 3166, 3175, 3175, 3186, 3186, 3186, 3186, 3188, 3188]}, "dispersion_cm-1": {"(ζ, 0, 0)": {"ζ = 0": [0, 0, 0, 43, 44, 49, 62, 67, 69, 69, 75, 87, 96, 98, 98, 123, 125, "…", 3186, 3186, 3186, 3186, 3188, 3188], "ζ = 1/4*": [12, 29, 38, 39, 41, 46, 62, 64, 67, 72, 74, 89, 93, 100, 102, "…", 3186, 3186, 3186, 3186, 3188, 3188], "ζ = 1/2": [21, 32, 38, 45, 52, 54, 57, 60, 65, 73, 75, 89, 96, 101, 106, "…", 3186, 3186, 3186, 3186, 3188, 3188]}, "(0, ζ, 0)": {"ζ = 0": [0, 0, 0, 44, 44, 49, 62, 67, 69, 70, 75, 87, 98, 98, 98, 123, 123, "…", 3186, 3186, 3186, 3186, 3188, 3188], "ζ = 1/4*": [14, 22, 39, 46, 50, 55, 76, 78, 78, 85, 85, 89, 98, 101, 103, "…", 3186, 3186, 3186, 3186, 3188, 3188], "ζ = 1/2": [34, 34, 42, 42, 49, 49, 79, 79, 96, 96, 98, 98, 107, 107, 124, 124, 134, 134, 147, 147, 154, 154, 170, 170, 172, 172, 187, 187, 220, 220, "…", 3166, 3166, 3175, 3175, 3186, 3186, 3186, 3186, 3188, 3188]}, "(0, 0, ζ)": {"ζ = 0": [0, 0, 0, 43, 44, 49, 62, 69, 69, 69, 75, 87, 96, 98, 98, 123, 123, "…", 3186, 3186, 3187, 3188, 3188], "ζ = 1/4*": [10, 18, 31, 38, 46, 55, 65, 66, 68, 70, 79, 86, 93, 102, 102, "…", 3186, 3186, 3186, 3188, 3188], "ζ = 1/2": [15, 33, 35, 39, 47, 61, 64, 67, 70, 71, 81, 88, 92, 100, 108, "…", 3186, 3186, 3186, 3186, 3188, 3188]}}, "density_of_states": {"bin_width_cm-1": 200, "percent_of_modes": [17, 13, 10, 9, 14, 8, 8, 10, 2, 0, 0, 0, 0, 0, 0, 10]}, "mean_frequency_cm-1": 975, "mean_frequency_by_element_cm-1": {"N": 739, "H": 1653, "Fe": 223, "Mo": 293, "C": 873, "O": 400}, "debye_temperature_of_the_mean_frequency_K": 1870, "widest_gap_cm-1": 1507, "branch_groups": [{"branches": 28, "range_cm-1": [0, 203], "kinetic_energy_percent": {"C": 42, "O": 28, "Mo": 12}}, {"branches": 18, "range_cm-1": [215, 320], "kinetic_energy_percent": {"O": 36, "C": 26, "Fe": 23}}, {"branches": 4, "range_cm-1": [339, 362], "kinetic_energy_percent": {"O": 65, "Mo": 22, "Fe": 12}}, {"branches": 2, "range_cm-1": [409, 417], "kinetic_energy_percent": {"C": 55, "N": 26, "H": 19}}, {"branches": 4, "range_cm-1": [435, 451], "kinetic_energy_percent": {"C": 71, "N": 15, "H": 12}}, {"branches": 2, "range_cm-1": [490, 492], "kinetic_energy_percent": {"C": 68, "N": 25}}, {"branches": 2, "range_cm-1": [503, 510], "kinetic_energy_percent": {"C": 61, "H": 23, "N": 16}}, {"branches": 2, "range_cm-1": [517, 519], "kinetic_energy_percent": {"C": 83, "H": 15}}, {"branches": 4, "range_cm-1": [553, 566], "kinetic_energy_percent": {"C": 78, "H": 16}}, {"branches": 2, "range_cm-1": [616, 619], "kinetic_energy_percent": {"C": 61, "N": 20, "H": 19}}, {"branches": 2, "range_cm-1": [641, 645], "kinetic_energy_percent": {"C": 66, "N": 29}}, {"branches": 6, "range_cm-1": [726, 743], "kinetic_energy_percent": {"C": 68, "N": 18, "H": 13}}, {"branches": 2, "range_cm-1": [760, 773], "kinetic_energy_percent": {"H": 78, "C": 18}}, {"branches": 14, "range_cm-1": [784, 887], "kinetic_energy_percent": {"O": 36, "C": 33, "H": 21}}, {"branches": 2, "range_cm-1": [912, 918], "kinetic_energy_percent": {"C": 56, "N": 31, "H": 12}}, {"branches": 6, "range_cm-1": [941, 960], "kinetic_energy_percent": {"H": 47, "O": 30, "C": 20}}, {"branches": 4, "range_cm-1": [980, 992], "kinetic_energy_percent": {"H": 73, "C": 27}}, {"branches": 2, "range_cm-1": [1002, 1006], "kinetic_energy_percent": {"H": 73, "C": 27}}, {"branches": 2, "range_cm-1": [1050, 1053], "kinetic_energy_percent": {"C": 88, "H": 12}}, {"branches": 2, "range_cm-1": [1077, 1081], "kinetic_energy_percent": {"C": 56, "H": 35}}, {"branches": 4, "range_cm-1": [1110, 1118], "kinetic_energy_percent": {"C": 46, "H": 41, "N": 13}}, {"branches": 2, "range_cm-1": [1151, 1160], "kinetic_energy_percent": {"H": 77, "C": 17}}, {"branches": 2, "range_cm-1": [1167, 1172], "kinetic_energy_percent": {"H": 81, "C": 18}}, {"branches": 2, "range_cm-1": [1220, 1224], "kinetic_energy_percent": {"H": 67, "C": 29}}, {"branches": 4, "range_cm-1": [1242, 1251], "kinetic_energy_percent": {"C": 56, "H": 39}}, {"branches": 2, "range_cm-1": [1276, 1279], "kinetic_energy_percent": {"H": 57, "C": 35}}, {"branches": 2, "range_cm-1": [1340, 1345], "kinetic_energy_percent": {"C": 46, "N": 37, "H": 17}}, {"branches": 4, "range_cm-1": [1362, 1372], "kinetic_energy_percent": {"C": 67, "H": 19, "N": 13}}, {"branches": 2, "range_cm-1": [1435, 1437], "kinetic_energy_percent": {"C": 52, "H": 37, "N": 11}}, {"branches": 4, "range_cm-1": [1447, 1451], "kinetic_energy_percent": {"C": 57, "H": 39}}, {"branches": 2, "range_cm-1": [1467, 1471], "kinetic_energy_percent": {"C": 82, "H": 17}}, {"branches": 4, "range_cm-1": [1516, 1529], "kinetic_energy_percent": {"C": 74, "H": 21}}, {"branches": 4, "range_cm-1": [1585, 1592], "kinetic_energy_percent": {"C": 80, "H": 12}}, {"branches": 2, "range_cm-1": [1614, 1616], "kinetic_energy_percent": {"C": 86}}, {"branches": 2, "range_cm-1": [1646, 1647], "kinetic_energy_percent": {"C": 91}}, {"branches": 8, "range_cm-1": [3154, 3166], "kinetic_energy_percent": {"H": 92}}, {"branches": 2, "range_cm-1": [3175, 3175], "kinetic_energy_percent": {"H": 92}}, {"branches": 6, "range_cm-1": [3186, 3188], "kinetic_energy_percent": {"H": 91}}], "zero_point_energy_meV_per_atom": 181.3, "vibrational_free_energy_meV_per_atom": {"50 K": 181, "100 K": 180, "200 K": 174, "298 K": 164, "600 K": 113, "1000 K": 6}, "vibrational_entropy_J_per_K_mol_atoms": {"50 K": 1.3, "100 K": 3.5, "200 K": 7.7, "298 K": 11.3, "600 K": 20.9, "1000 K": 30.5}, "isochoric_heat_capacity_J_per_K_mol_atoms": {"50 K": 2.1, "100 K": 4.4, "200 K": 7.8, "298 K": 10.6, "600 K": 16.8, "1000 K": 20.5}, "isochoric_specific_heat_at_298_K_J_per_g_K": 0.753, "mean_on_site_force_constant_N_per_m": {"N": 622, "H": 228, "Fe": 195, "Mo": 934, "C": 792, "O": 241}, "rms_displacement_along_one_axis_at_298_K_Å": null, "rms_displacement_along_one_axis_at_0_K_Å": null, "rms_displacement_by_axis_at_298_K_Å": null}, "structure": {"cell": {"a": 8.791, "b": 6.303, "c": 10.484, "beta": 100.61}, "sites": [["N", "2e", 0.0682, 0.25, 0.3885], ["N", "2e", 0.1436, 0.25, 0.1556], ["H", "2e", 0.1225, 0.25, 0.8341], ["H", "2e", 0.1308, 0.25, 0.5874], ["H", "2e", 0.3087, 0.25, 0.0387], ["H", "2e", 0.5566, 0.25, 0.1925], ["H", "2e", 0.6261, 0.25, 0.9759], ["H", "2e", 0.6403, 0.25, 0.4366], ["H", "2e", 0.8356, 0.25, 0.8389], ["H", "2e", 0.8593, 0.25, 0.6262], ["Fe", "2e", 0.2885, 0.25, 0.34], ["Mo", "2e", 0.4975, 0.25, 0.6831], ["C", "2e", -0.0096, 0.25, 0.1597], ["C", "2e", 0.0332, 0.25, 0.5071], ["C", "2e", 0.0782, 0.25, 0.924], ["C", "2e", 0.1856, 0.25, 0.0402], ["C", "2e", 0.6768, 0.25, 0.1818], ["C", "2e", 0.7158, 0.25, 0.0622], ["C", "2e", 0.7598, 0.25, 0.4231], ["C", "2e", 0.7926, 0.25, 0.2969], ["C", "2e", 0.874, 0.25, 0.0477], ["C", "2e", 0.881, 0.25, 0.5278], ["C", "2e", 0.9222, 0.25, 0.9272], ["C", "2e", 0.9499, 0.25, 0.2847], ["O", "2e", 0.3747, 0.25, 0.7929], ["O", "2e", 0.3854, 0.25, 0.5227], ["O", "4f", 0.3837, 0.5169, 0.2946]], "relaxed_in": "r²SCAN+rVV10", "starting_structure": "a measured one from the Crystallography Open Database"}, "ground_state": {"method": "r²SCAN+rVV10", "program": "dft", "energy_above_hull_meV_per_atom": 173, "magnetic_order": "ferromagnetic", "kind_of_order_is_decided_in_this_method": false}, "notes_on_the_results": {"notes": ["No mode is imaginary at the wavevectors that were calculated. Between them the interpolation dips to 3i cm⁻¹ in a few modes, which is probably its own error.", "The mode of 15 cm⁻¹ at q = (0, 0, 1/2) is within the calculation's noise of zero, and so might be imaginary.", "The optical frequencies at Γ are without the shift of the longitudinal modes, which takes none above the highest.", "The zone's boundary is listed only where a wave doubles the cell. The softest mode there has 37% of its kinetic energy on C, 24% on Mo, 16% on O and 14% on Fe, and moves the atoms mostly along b. H moves furthest.", "The displacements are unsettled and may be far off, and the sums at 50 to 200 K are less sure than the rest, since they rest on the longest waves, which the interpolation makes too soft.", "The forces are those of its calculated ferromagnetic order at 0 K.", "The dispersion's lines are in the reciprocal axes of the conventional cell, and run from Γ up to the wave that doubles the primitive cell. A point with * is interpolated, which is least sure for the lowest branches, and can make a real mode imaginary. At ζ = 0 the longitudinal modes have their shift for that direction. Here the interpolation may well make the lowest modes too soft. Only the lowest and the highest modes are listed, and … stands for the rest.", "The remaining notes are on the crystal's structure and ground state.", "The crystal's relaxation moved far from the starting structure.", "Its volume ends 6% smaller than in the measured structure from which it began. The calculation leaves out thermal and zero-point expansion.", "The magnetic order is undecided, since the lowest states are too close to rank with confidence."]}, "run_times": {"this_property": ["r²SCAN+rVV10 single point, 448 runs (spin-polarised): from 2.1 min (56 atoms, 128 k-points) to 19 min (112 atoms, 64 k-points) on 16 vCPUs (Intel Xeon), summing to 45 h.", "PBEsol+U single point, 2 runs (56 atoms, 18 k-points, spin-polarised): 23 to 34 s each on 16 vCPUs (Intel Xeon).", "PBEsol+U search for the lowest filling of the orbitals (56 atoms, 9 k-points, spin-polarised, light settings): 8.0 min on 4 vCPUs (Intel Xeon).", "PBEsol+U relaxation, 2 runs (56 atoms, spin-polarised): 64 s (60 k-points, 2 steps) and 77 s (18 k-points, 12 steps) on 16 vCPUs (Intel Xeon).", "PBEsol+U single point with band energies, 4 runs (56 atoms, 60 k-points, spin-polarised): from 31 s (bands at 10 k-points) to 78 s (bands at 44 k-points) on 16 vCPUs (Intel Xeon), summing to 4.0 min.", "PBEsol+U DFPT permittivity and Born charges with their ground state (56 atoms, 40 k-points, 96-point k-mesh for the field's response in a reduced basis, spin-polarised): 13 min on 32 vCPUs (Intel Xeon).", "phonopy, phonon spectrum and thermal properties from given force constants (56 atoms): 68 s on 4 vCPUs (Intel Xeon).", "phonopy, phonon density of states from given force constants (56 atoms): 6 s on 4 vCPUs (Intel Xeon).", "phonopy, phonon dispersion from given force constants (56 atoms): 4 s on 4 vCPUs (Intel Xeon).", "Together these used 722 vCPU-hours."]}}